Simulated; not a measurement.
{"film": "amorphous Ga–Zn oxide (Ga:Zn = 1:5)", "defect": "an oxygen vacancy", "method": "Plane-wave PAW DFT in VASP 6.6.1, with the potentials In_d, Ga_d_GW, Zn, O and H, at 450 eV, in a periodic amorphous cell of about 72 metal atoms, made self-consistent at the one k-point (¼, ¼, ¼). Each run begins with a rough one in PBEsol, which in a charged cell gives a BRMIX warning, as it starts from neutral atoms. Every run is a single point at a structure that r²SCAN relaxed in our DFT code, in a cell that a learned potential had quenched. A defect's structure is a minimum from a search about one site. It needn't be the lowest there, nor its charge the stable one. The cell has one defect for about 100 O, and a uniform background cancels any charge. Its O are matched to the perfect film's by the least movement, which also names any vacant site, and a distance from the defect is from the nearest of that site and its H. The O K edge is the absorption of X-rays by one O's 1s electron, in the dipole approximation, as the mean of three polarisations. The cell is made self-consistent, without spin, with a whole 1s electron or half of one taken from that O and from the cell, in the meta-GGA r²SCAN or LAK. With that density held, the empty levels are found at four special k-points. A line's energy is its level, plus the cost in total energy of the whole hole in the same functional, plus one constant for each method, which puts crystalline ZnO's highest peak at 537.6 eV, the median of seven published spectra, which span 1.1 eV. Lines are Gaussians, 1 eV wide at half height, and there are no vibrations or excitations of a second electron. Everything is for 528 to 548 eV. The edge is where the cross-section first reaches 0.25 Mb, the mean energy is weighted by it, and a peak is a maximum that stands out by 3% of the highest. An initial-state shift is the depth of r²SCAN's 1s level with no hole, less the mean in the perfect cell. For that, the levels of the half of the atoms that lie furthest from the defect are aligned with the perfect cell's. The O is the hydroxyl's, or at a vacancy the one within 4 Å whose level the vacancy changes most, up or down. It's compared with the O at the same site of the perfect film. A film's spectrum would be the mean over all its O. The initial-state shifts aren't corrected for the charged defect's periodic images or background. In, Ga and Zn count as bonded to O within 2.65, 2.35 and 2.5 Å, and to H within 2.45, 2.2 and 2.25, and H to O within 1.3.", "film's_making": "The film is modelled by 7 cubic, periodic and stoichiometric cells of 150 atoms, with no surface and no hydrogen of their own. A learned potential cooled each from a melt, at 30 K/ps from 1,900 to 700 K, at no pressure. Most compositions were cooled more slowly, but those like this one then tend to crystallise. 1 more of this film's cells was dropped for beginning to crystallise. r²SCAN relaxed the cells to zero pressure, though a cube keeps a shear stress of about 1 GPa, and aged them: it put a vacancy (neutral, and +2) or a proton at each O, or a hydride beside each metal atom, relaxed, undid that and relaxed again, and kept any form that was over 0.04 eV lower with no O–O or metal–metal bond. A wider search can still find lower ones. A sputtered or ALD film isn't made so, and its structure may differ.", "known_errors": "At three sites in r²SCAN with a whole hole, a 3×3×3 mesh in place of the four k-points changed the cross-section by 1% on average, and moved the edge and peaks by at most 0.1 eV, though a faint peak can come or go. No larger cell was tried, and no second code has repeated a spectrum.", "lab_check": "Six measured peaks of crystalline β-Ga₂O₃, In₂O₃ and Mg(OH)₂ were compared with our nearest ones. On the scale that we had fixed beforehand, from the highest peaks of ZnO and MgO, r²SCAN's with a whole hole were 1.0 eV off on average, or 30% of the peaks' spacing, which misses our bar of 15%. That matched different peaks of MgO, so after seeing the spectra we set the scale here on ZnO alone. On it the miss is 0.5 eV (15%) with a whole hole in either functional, which is no fresh test. Half a hole does as well on the oxides, but gives no separate first peak in the hydroxide. The heights weren't checked, and we found no measured spectrum of a film like these or of a defect.", "series": "O K edges: oxygen vacancies in amorphous Ga–Zn oxide (Ga:Zn = 1:5)", "cell": {"name": "cell 3, site 119", "atoms_with_no_defect": "Ga12 Zn60 O78", "side_Å": 12.41, "film's_density_g/cm³": 5.27}, "charge": "+2", "metals_about_the_vacant_site_in_the_perfect_film": "GaZn2", "atoms_within_4_Å_of_the_defect_or_described_below,_by_their_numbers_in_this_cell,_xyz_in_Å": "the vacant site: 0.00 0.00 0.00; O 134: -1.27 -0.57 -1.10; Ga 6: -1.75 0.20 0.54; Zn 17: 0.36 -1.34 -1.63; Zn 65: 1.02 2.22 0.22; O 135: -1.12 -0.01 2.28; O 133: -2.04 2.03 0.44; O 122: 0.37 2.59 -1.42; O 94: 1.55 1.88 1.88; Zn 51: 0.75 0.57 3.02; O 93: 1.65 -0.25 -2.70; O 146: 1.74 -2.61 -1.18; O 81: -3.34 -0.85 0.49; Zn 40: -1.56 2.95 -1.23; Zn 53: 2.07 1.67 -2.38; O 78: 3.36 1.44 -0.32; Zn 57: -3.08 -1.25 -1.57; Zn 23: -1.46 -1.84 2.93", "O": "atom 94", "is": "the most changed O within 4 Å", "neighbours_(and_how_many_O_each_metal_has)": "Zn at 1.77 Å (2 O), Zn at 1.91 Å (4 O), Zn at 1.92 Å (4 O)", "from_the_defect_Å": 3.07, "in_the_perfect_film": "Zn at 1.87 Å (4 O), Zn at 1.89 Å (4 O), Zn at 1.90 Å (4 O)", "moved_from_there_Å": 0.03, "initial-state_shift_in_r²SCAN_eV": -0.22, "of_which_the_change_from_the_perfect_film_eV": 0.64, "absorption_in_the_perfect_film": {"cross-section_in_Mb_at_every_0.5_eV_from_528_eV": {"r²SCAN, whole hole": "0.00 0.00 0.00 0.00 0.01 0.05 0.11 0.20 0.33 0.49 0.65 0.83 0.99 1.06 1.08 0.97 0.85 0.77 0.61 0.54 0.52 0.47 0.44 0.39 0.36 0.38 0.43 0.43 0.43 0.45 0.41 0.41 0.46 0.47 0.44 0.41 0.42 0.45 0.47 0.47 0.51", "r²SCAN, half a hole": "0.00 0.00 0.00 0.01 0.04 0.08 0.15 0.24 0.33 0.43 0.55 0.70 0.84 1.04 1.19 1.23 1.15 0.96 0.81 0.77 0.70 0.63 0.55 0.47 0.46 0.49 0.49 0.49 0.53 0.49 0.48 0.51 0.54 0.52 0.48 0.48 0.49 0.51 0.53 0.56 0.56", "LAK, whole hole": "0.00 0.00 0.00 0.00 0.02 0.06 0.13 0.24 0.40 0.56 0.73 0.89 0.96 0.99 0.98 0.86 0.80 0.72 0.58 0.53 0.50 0.46 0.41 0.36 0.34 0.37 0.41 0.41 0.41 0.43 0.40 0.41 0.45 0.46 0.42 0.40 0.42 0.45 0.46 0.47 0.51"}, "peaks_in_eV_(and_Mb)": {"r²SCAN, whole hole": "534.8 (1.08), 542.4 (0.45), 544.4 (0.48)", "r²SCAN, half a hole": "535.4 (1.23), 542.0 (0.53), 544.1 (0.54)", "LAK, whole hole": "534.7 (1.00), 542.4 (0.43), 544.3 (0.47)"}, "edge_eV": {"r²SCAN, whole hole": 531.7, "r²SCAN, half a hole": 531.57, "LAK, whole hole": 531.53}, "mean_energy_eV": {"r²SCAN, whole hole": 538.71, "r²SCAN, half a hole": 538.89, "LAK, whole hole": 538.62}}, "absorption_with_the_defect": {"cross-section_in_Mb_at_every_0.5_eV_from_528_eV": {"r²SCAN, whole hole": "0.00 0.00 0.00 0.00 0.01 0.07 0.19 0.31 0.43 0.61 0.77 0.78 0.78 0.76 0.74 0.76 0.77 0.78 0.80 0.75 0.65 0.55 0.48 0.44 0.37 0.32 0.32 0.33 0.36 0.39 0.42 0.42 0.46 0.53 0.54 0.53 0.50 0.48 0.50 0.52 0.49", "r²SCAN, half a hole": "0.00 0.00 0.00 0.00 0.02 0.08 0.18 0.32 0.47 0.61 0.70 0.74 0.75 0.77 0.86 0.89 0.86 0.93 0.98 0.94 0.86 0.74 0.65 0.55 0.44 0.40 0.39 0.40 0.43 0.46 0.44 0.46 0.52 0.55 0.57 0.57 0.56 0.59 0.62 0.59 0.55", "LAK, whole hole": "0.00 0.00 0.00 0.00 0.03 0.13 0.25 0.35 0.53 0.75 0.75 0.69 0.71 0.70 0.69 0.70 0.72 0.75 0.78 0.71 0.62 0.52 0.46 0.41 0.35 0.30 0.30 0.32 0.35 0.39 0.41 0.40 0.46 0.51 0.51 0.50 0.47 0.46 0.49 0.50 0.48"}, "peaks_in_eV_(and_Mb)": {"r²SCAN, whole hole": "533.2 (0.79), 537.0 (0.80), 545.2 (0.54), 547.4 (0.52)", "r²SCAN, half a hole": "535.3 (0.89), 536.9 (0.98), 547.0 (0.62)", "LAK, whole hole": "532.7 (0.78), 536.9 (0.78), 545.0 (0.51)"}, "edge_eV": {"r²SCAN, whole hole": 531.23, "r²SCAN, half a hole": 531.26, "LAK, whole hole": 531.0}, "mean_energy_eV": {"r²SCAN, whole hole": 538.85, "r²SCAN, half a hole": 539.0, "LAK, whole hole": 538.71}}, "change_from_the_perfect_film_eV": {"edge": {"r²SCAN, whole hole": -0.47, "r²SCAN, half a hole": -0.31, "LAK, whole hole": -0.53}, "mean energy": {"r²SCAN, whole hole": 0.14, "r²SCAN, half a hole": 0.11, "LAK, whole hole": 0.09}}, "run_times": ["r²SCAN ground state, with core levels and field gradients, in VASP, 2 runs (149 to 150 atoms): 329 to 432 s each on 16 vCPUs (AMD EPYC).", "r²SCAN single point with a core hole, and its absorption at that density, in VASP, 2 runs (149 to 150 atoms): 1,557 to 1,812 s each on 16 vCPUs (AMD EPYC).", "r²SCAN single point with half a core hole, and its absorption at that density, in VASP, 2 runs (149 to 150 atoms): 1,085 to 1,142 s each on 16 vCPUs (AMD EPYC, Intel Xeon).", "LAK single point with a core hole, and its absorption at that density, in VASP, 2 runs (149 to 150 atoms): 1,141 to 1,228 s each on 16 vCPUs (AMD EPYC, Intel Xeon).", "LAK ground state, with core levels and field gradients, in VASP, 2 runs (149 to 150 atoms): 434 to 506 s each on 16 vCPUs (AMD EPYC, Intel Xeon)."]}